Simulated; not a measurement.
{"series": "On MgCl₂(10-14), one Mg atom takes one dmae after another", "what_changes": "their number", "about": "These values are gathered from the members' own records, and the series may have further members that aren't given here. A pair of members is compared in the methods that have both. The methods disagree on it if two put it in opposite orders, each by more than any stated margin, and it's otherwise too close to tell if one is within that margin. Signs are counted likewise. A percentage is null where the mean size is within the margin. Agreement between methods doesn't show that they're right.", "quantities": [{"quantity": "the energy to take up the last ligand from its acid, in eV", "methods_and_checks": ["A model of a step in thermal atomic layer etching. Materials and reagents are varied systematically, so this pair needn't be a known or workable etch. Each value is the energy of its equation's right side less the left, so a large positive one is a very unfavourable step. What isn't in square brackets is a gas. Each gas is the one written molecule, though some would condense or form dimers, as those of Al and Ga do strongly. Plane-wave PAW DFT, with no zero-point terms. Learned potentials proposed the structures, r²SCAN+rVV10 converged them, and any other method is a single point on those. RPBE has no dispersion term, so can put a state that dispersion binds, as it does a large adsorbed molecule, far too high. This sort missed our check against the temperatures at which chlorosilanes and TiCl₄ begin to etch fluoride powders, which tests only an order. Over 17 cases, the energy of an atom's whole removal from one flat face in r²SCAN+rVV10 put 28 of 38 like pairs (74%) in the measured order, where the mark was 75% and chance gives 50%. Those cases rest on seven slabs, and no other ligand or sort of surface was tested. With two or more ligands on the atom, one search alone can miss a far lower form. "], "members": [{"member": "1", "note": "[surface] + Hdmae → [Mg with 1 dmae] + HCl. dmae is 2-dimethylaminoethoxide.", "r²SCAN+rVV10": -0.7, "HSE06-D3(BJ)": -0.61, "rev-vdW-DF2": -0.67, "RPBE": 0.0, "ωB97M-V": -0.78}, {"member": "2", "note": "[Mg with 1 dmae] + Hdmae → [Mg with 2 dmae] + HCl. dmae is 2-dimethylaminoethoxide.", "r²SCAN+rVV10": -0.4, "HSE06-D3(BJ)": -0.32, "rev-vdW-DF2": -0.39, "RPBE": 0.38, "ωB97M-V": -0.48}], "agreement": {"margin": 0.03, "all methods but RPBE": {"on_each_member's_sign": {"agree": 2, "disagree": 0}, "on_each_pair's_order": {"agree": 1, "disagree": 0}}, "all methods": {"on_each_member's_sign": {"agree": 0, "disagree": 1, "too_close_to_tell": 1}, "on_each_pair's_order": {"agree": 1, "disagree": 0}}, "HSE06-D3(BJ) against r²SCAN+rVV10": {"on_each_member's_sign": {"agree": 2, "disagree": 0}, "on_each_pair's_order": {"agree": 1, "disagree": 0}, "mean_difference": 0.085, "mean_absolute_difference_as_percent_of_the_mean_size": 15.5, "mean_absolute_difference_in_changes_between_members_as_percent_of_their_mean_size": 3.3}, "rev-vdW-DF2 against r²SCAN+rVV10": {"on_each_member's_sign": {"agree": 2, "disagree": 0}, "on_each_pair's_order": {"agree": 1, "disagree": 0}, "mean_difference": 0.02, "mean_absolute_difference_as_percent_of_the_mean_size": 3.6, "mean_absolute_difference_in_changes_between_members_as_percent_of_their_mean_size": 6.7}, "ωB97M-V against r²SCAN+rVV10": {"on_each_member's_sign": {"agree": 2, "disagree": 0}, "on_each_pair's_order": {"agree": 1, "disagree": 0}, "mean_difference": -0.08, "mean_absolute_difference_as_percent_of_the_mean_size": 14.5, "mean_absolute_difference_in_changes_between_members_as_percent_of_their_mean_size": 0.0}, "RPBE against r²SCAN+rVV10": {"on_each_member's_sign": {"agree": 0, "disagree": 1, "too_close_to_tell": 1}, "on_each_pair's_order": {"agree": 1, "disagree": 0}, "mean_difference": 0.74, "mean_absolute_difference_as_percent_of_the_mean_size": 134.5, "mean_absolute_difference_in_changes_between_members_as_percent_of_their_mean_size": 26.7}}}, {"quantity": "the energy for the atom to leave with its ligands, in eV", "methods_and_checks": ["A model of a step in thermal atomic layer etching. Materials and reagents are varied systematically, so this pair needn't be a known or workable etch. Each value is the energy of its equation's right side less the left, so a large positive one is a very unfavourable step. What isn't in square brackets is a gas. Each gas is the one written molecule, though some would condense or form dimers, as those of Al and Ga do strongly. Plane-wave PAW DFT, with no zero-point terms. Learned potentials proposed the structures, r²SCAN+rVV10 converged them, and any other method is a single point on those. RPBE has no dispersion term, so can put a state that dispersion binds, as it does a large adsorbed molecule, far too high. This sort missed our check against the temperatures at which chlorosilanes and TiCl₄ begin to etch fluoride powders, which tests only an order. Over 17 cases, the energy of an atom's whole removal from one flat face in r²SCAN+rVV10 put 28 of 38 like pairs (74%) in the measured order, where the mark was 75% and chance gives 50%. Those cases rest on seven slabs, and no other ligand or sort of surface was tested. With two or more ligands on the atom, one search alone can miss a far lower form. "], "members": [{"member": "1", "note": "[Mg with 1 dmae] → [vacancy] + MgCl(dmae).", "r²SCAN+rVV10": 4.05, "HSE06-D3(BJ)": 4.1, "rev-vdW-DF2": 3.72, "RPBE": 2.15, "ωB97M-V": 4.16}, {"member": "2", "note": "[Mg with 2 dmae] → [vacancy] + Mg(dmae)₂.", "r²SCAN+rVV10": 4.73, "HSE06-D3(BJ)": 4.76, "rev-vdW-DF2": 4.38, "RPBE": 2.32, "ωB97M-V": 4.94}], "agreement": {"margin": 0.03, "all methods but RPBE": {"on_each_member's_sign": {"agree": 2, "disagree": 0}, "on_each_pair's_order": {"agree": 1, "disagree": 0}}, "all methods": {"on_each_member's_sign": {"agree": 2, "disagree": 0}, "on_each_pair's_order": {"agree": 1, "disagree": 0}}, "HSE06-D3(BJ) against r²SCAN+rVV10": {"on_each_member's_sign": {"agree": 2, "disagree": 0}, "on_each_pair's_order": {"agree": 1, "disagree": 0}, "mean_difference": 0.04, "mean_absolute_difference_as_percent_of_the_mean_size": 0.9, "mean_absolute_difference_in_changes_between_members_as_percent_of_their_mean_size": 2.9}, "rev-vdW-DF2 against r²SCAN+rVV10": {"on_each_member's_sign": {"agree": 2, "disagree": 0}, "on_each_pair's_order": {"agree": 1, "disagree": 0}, "mean_difference": -0.34, "mean_absolute_difference_as_percent_of_the_mean_size": 7.7, "mean_absolute_difference_in_changes_between_members_as_percent_of_their_mean_size": 2.9}, "ωB97M-V against r²SCAN+rVV10": {"on_each_member's_sign": {"agree": 2, "disagree": 0}, "on_each_pair's_order": {"agree": 1, "disagree": 0}, "mean_difference": 0.16, "mean_absolute_difference_as_percent_of_the_mean_size": 3.6, "mean_absolute_difference_in_changes_between_members_as_percent_of_their_mean_size": 14.7}, "RPBE against r²SCAN+rVV10": {"on_each_member's_sign": {"agree": 2, "disagree": 0}, "on_each_pair's_order": {"agree": 1, "disagree": 0}, "mean_difference": -2.16, "mean_absolute_difference_as_percent_of_the_mean_size": 49.1, "mean_absolute_difference_in_changes_between_members_as_percent_of_their_mean_size": 75.0}}}, {"quantity": "the energy of the whole removal from this site, in eV", "methods_and_checks": ["A model of a step in thermal atomic layer etching. Materials and reagents are varied systematically, so this pair needn't be a known or workable etch. Each value is the energy of its equation's right side less the left, so a large positive one is a very unfavourable step. What isn't in square brackets is a gas. Each gas is the one written molecule, though some would condense or form dimers, as those of Al and Ga do strongly. Plane-wave PAW DFT, with no zero-point terms. Learned potentials proposed the structures, r²SCAN+rVV10 converged them, and any other method is a single point on those. RPBE has no dispersion term, so can put a state that dispersion binds, as it does a large adsorbed molecule, far too high. This sort missed our check against the temperatures at which chlorosilanes and TiCl₄ begin to etch fluoride powders, which tests only an order. Over 17 cases, the energy of an atom's whole removal from one flat face in r²SCAN+rVV10 put 28 of 38 like pairs (74%) in the measured order, where the mark was 75% and chance gives 50%. Those cases rest on seven slabs, and no other ligand or sort of surface was tested. With two or more ligands on the atom, one search alone can miss a far lower form. "], "members": [{"member": "1", "note": "[surface] + Hdmae → [vacancy] + MgCl(dmae) + HCl.", "r²SCAN+rVV10": 3.35, "HSE06-D3(BJ)": 3.49, "rev-vdW-DF2": 3.05, "RPBE": 2.15, "ωB97M-V": 3.38}, {"member": "2", "note": "[surface] + 2 Hdmae → [vacancy] + Mg(dmae)₂ + 2 HCl.", "r²SCAN+rVV10": 3.63, "HSE06-D3(BJ)": 3.83, "rev-vdW-DF2": 3.32, "RPBE": 2.7, "ωB97M-V": 3.69}], "agreement": {"margin": 0.03, "all methods but RPBE": {"on_each_member's_sign": {"agree": 2, "disagree": 0}, "on_each_pair's_order": {"agree": 1, "disagree": 0}}, "all methods": {"on_each_member's_sign": {"agree": 2, "disagree": 0}, "on_each_pair's_order": {"agree": 1, "disagree": 0}}, "HSE06-D3(BJ) against r²SCAN+rVV10": {"on_each_member's_sign": {"agree": 2, "disagree": 0}, "on_each_pair's_order": {"agree": 1, "disagree": 0}, "mean_difference": 0.17, "mean_absolute_difference_as_percent_of_the_mean_size": 4.9, "mean_absolute_difference_in_changes_between_members_as_percent_of_their_mean_size": 21.4}, "rev-vdW-DF2 against r²SCAN+rVV10": {"on_each_member's_sign": {"agree": 2, "disagree": 0}, "on_each_pair's_order": {"agree": 1, "disagree": 0}, "mean_difference": -0.305, "mean_absolute_difference_as_percent_of_the_mean_size": 8.7, "mean_absolute_difference_in_changes_between_members_as_percent_of_their_mean_size": 3.6}, "ωB97M-V against r²SCAN+rVV10": {"on_each_member's_sign": {"agree": 2, "disagree": 0}, "on_each_pair's_order": {"agree": 1, "disagree": 0}, "mean_difference": 0.045, "mean_absolute_difference_as_percent_of_the_mean_size": 1.3, "mean_absolute_difference_in_changes_between_members_as_percent_of_their_mean_size": 10.7}, "RPBE against r²SCAN+rVV10": {"on_each_member's_sign": {"agree": 2, "disagree": 0}, "on_each_pair's_order": {"agree": 1, "disagree": 0}, "mean_difference": -1.06, "mean_absolute_difference_as_percent_of_the_mean_size": 30.5, "mean_absolute_difference_in_changes_between_members_as_percent_of_their_mean_size": 96.4}}}, {"quantity": "the energy of the whole removal from the bulk crystal, in eV", "methods_and_checks": ["A model of a step in thermal atomic layer etching. Materials and reagents are varied systematically, so this pair needn't be a known or workable etch. Each value is the energy of its equation's right side less the left, so a large positive one is a very unfavourable step. What isn't in square brackets is a gas. Each gas is the one written molecule, though some would condense or form dimers, as those of Al and Ga do strongly. Plane-wave PAW DFT, with no zero-point terms. Learned potentials proposed the structures, r²SCAN+rVV10 converged them, and any other method is a single point on those. RPBE has no dispersion term, so can put a state that dispersion binds, as it does a large adsorbed molecule, far too high. This sort missed our check against the temperatures at which chlorosilanes and TiCl₄ begin to etch fluoride powders, which tests only an order. Over 17 cases, the energy of an atom's whole removal from one flat face in r²SCAN+rVV10 put 28 of 38 like pairs (74%) in the measured order, where the mark was 75% and chance gives 50%. Those cases rest on seven slabs, and no other ligand or sort of surface was tested. With two or more ligands on the atom, one search alone can miss a far lower form. "], "members": [{"member": "1", "note": "[Mg's share of the crystal] + Hdmae → MgCl(dmae) + HCl.", "r²SCAN+rVV10": 2.68, "HSE06-D3(BJ)": 2.79, "rev-vdW-DF2": 2.4, "RPBE": 1.7, "ωB97M-V": 2.69}, {"member": "2", "note": "[Mg's share of the crystal] + 2 Hdmae → Mg(dmae)₂ + 2 HCl.", "r²SCAN+rVV10": 2.96, "HSE06-D3(BJ)": 3.13, "rev-vdW-DF2": 2.67, "RPBE": 2.24, "ωB97M-V": 3.0}], "agreement": {"margin": 0.03, "all methods but RPBE": {"on_each_member's_sign": {"agree": 2, "disagree": 0}, "on_each_pair's_order": {"agree": 1, "disagree": 0}}, "all methods": {"on_each_member's_sign": {"agree": 2, "disagree": 0}, "on_each_pair's_order": {"agree": 1, "disagree": 0}}, "HSE06-D3(BJ) against r²SCAN+rVV10": {"on_each_member's_sign": {"agree": 2, "disagree": 0}, "on_each_pair's_order": {"agree": 1, "disagree": 0}, "mean_difference": 0.14, "mean_absolute_difference_as_percent_of_the_mean_size": 5.0, "mean_absolute_difference_in_changes_between_members_as_percent_of_their_mean_size": 21.4}, "rev-vdW-DF2 against r²SCAN+rVV10": {"on_each_member's_sign": {"agree": 2, "disagree": 0}, "on_each_pair's_order": {"agree": 1, "disagree": 0}, "mean_difference": -0.285, "mean_absolute_difference_as_percent_of_the_mean_size": 10.1, "mean_absolute_difference_in_changes_between_members_as_percent_of_their_mean_size": 3.6}, "ωB97M-V against r²SCAN+rVV10": {"on_each_member's_sign": {"agree": 2, "disagree": 0}, "on_each_pair's_order": {"agree": 1, "disagree": 0}, "mean_difference": 0.025, "mean_absolute_difference_as_percent_of_the_mean_size": 0.9, "mean_absolute_difference_in_changes_between_members_as_percent_of_their_mean_size": 10.7}, "RPBE against r²SCAN+rVV10": {"on_each_member's_sign": {"agree": 2, "disagree": 0}, "on_each_pair's_order": {"agree": 1, "disagree": 0}, "mean_difference": -0.85, "mean_absolute_difference_as_percent_of_the_mean_size": 30.1, "mean_absolute_difference_in_changes_between_members_as_percent_of_their_mean_size": 92.9}}}]}